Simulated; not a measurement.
{"formula": "Cu2O", "space_group": "Pn-3m", "property": "point defect", "of": {"defect": "Cu vacancy"}, "method": {"name": "HSE06 supercell at one k-point, with the atoms relaxed from where r²SCAN left them after a search in PBEsol, and corrected for its size, with r²SCAN's changes of energy in a larger supercell of 120 atoms", "program": "VASP 6.6.1, with our DFT code for the band gap and the permittivities, and pydefect 0.10.1 for the correction", "known_error": "This sort of defect wasn't checked systematically, but donors' levels deeper than 0.1 eV were 0.3 eV from measured ones on average, and anion vacancies' 0.5 eV; those tests had no larger supercell and no relaxation in the hybrid."}, "notes": ["Charges from +1 to −1 were calculated, in a supercell of 54 atoms whose images lie 9.5 Å apart. There, at one mean-value k-point, away from Γ, VASP relaxed seven defect structures with PBEsol, and then, with r²SCAN, the best at each charge that the defect held. A relaxation stops, often at its first step in the second functional, once it is predicted to gain under 4 meV more in the first or 8 meV in the second, and that gain is counted. One that runs out of steps may have up to 50 meV left. The size correction (after Kumagai and Oba) uses a static permittivity of 9.2.", "The remaining notes are on the crystal's structure and ground state.", "r²SCAN binds monovalent Cu in oxides too weakly against divalent Cu and the metal, by about 0.1 eV for each Cu atom in our test against measurement. So it makes Cu₂O unstable against CuO and Cu, though the real one is stable.", "r²SCAN puts Cu's and Ag's filled d levels too high, so such a compound's gap is typically 0.8 to 1.5 eV too narrow, and can close."], "caution": "Some of these results are doubtful; see the notes after them.", "structure": {"origin_choice": 2, "cell": {"a": 4.246}, "sites": [["Cu", "4b", 0, 0, 0], ["O", "2a", 0.25, 0.25, 0.25]], "relaxed_in": "r²SCAN", "starting_structure": "a measured one from the Crystallography Open Database"}, "values": {"host_band_gap_eV": 2.03, "stable_charges": [0, -1], "transition_levels": [{"charges": "0/-1", "above_valence_band_eV": null, "below_conduction_band_eV": null}]}, "ground_state": {"method": "r²SCAN", "program": "our DFT code", "energy_above_hull_meV_per_atom": 27, "magnetic_order": "none"}, "notes_on_the_results": {"notes": ["VASP then relaxed the perfect cell and two of the defect's structures in HSE06, on the same lattice. The perfect cell's atoms moved by up to 0.01 Å, which gained 0.01 eV, and the defect's structures were given the same moves beforehand. The valence-band top is the perfect cell's highest level, moved by r²SCAN's step from its k-point to the true top, and the gap of 2.0 eV is HSE06's by our DFT code.", "A carrier is widely spread in the hybrid. In so small a cell its exchange with itself and the size correction then make its level too deep, so that isn't settled. In our tests such acceptors came out 0.15 to 0.35 eV deeper than measured.", "With r²SCAN, VASP also relaxed the states that are stable or nearly so in a larger supercell, of 120 atoms whose images lie 12.7 Å apart, and corrected them likewise. That changed their energies by +0.03 eV at −1. HSE06 wasn't run in that cell, and its energies at those charges are given the same changes.", "As the Fermi level rises through the gap, the defect's charge goes from 0 to −1. (0/−1) isn't settled, and came out 0.36 eV above the valence-band top and 1.67 eV below the conduction-band bottom. No positive state was found to be stable in the gap.", "Counting from the valence-band top, the study from r²SCAN's energies, in the same gap, has (0/−1) shallow, about 0.2 eV from the valence-band top by a hydrogen-like model.", "At a charge of −1, its 2 nearest O (at first 1.84 Å away) move about 0.15 Å inwards. At a charge of 0, with one unpaired electron, its 2 nearest O (at first 1.84 Å away) move about 0.15 Å inwards.", "The defect's own relaxation in HSE06 gained 0.04 eV at 0 and 0.03 eV at −1. At a charge of 0 a carrier has a wide orbital, which in so small a cell gains up to 0.19 eV too much by exchange with itself, so it may be bound that much less.", "The following capture's numbers are only for information, and aren't settled, since its level isn't. At a charge of 0 the defect can capture an electron from the conduction-band bottom, which frees 1.67 eV. The atoms then move, by 0.8 amu^½ Å in mass-weighted distance, and give 0.03 eV to phonons, so the emission peaks at 1.64 eV. They relax too little within the cell for the phonons' energy to be told from noise, but by a classical estimate the band is 0.09 eV wide at half its height at 300 K. The two states' parabolas cross 24.7 eV up, which is the classical barrier to capture without light. Any error in HSE06's gap passes into these energies."]}, "run_times": {"this_property": ["Our DFT code, r²SCAN single point (6 atoms, 108 k-points): 4 s on 4 vCPUs (AMD EPYC).", "Our DFT code, HSE06 single point (6 atoms, 256 k-points): 11 s on 16 vCPUs (AMD EPYC).", "Our DFT code, r²SCAN single point with band energies (6 atoms, 256 k-points, bands at 4 k-points): 6 s on 4 vCPUs (AMD EPYC).", "Our DFT code, r²SCAN DFPT Γ-point phonons, permittivity and Born charges with their ground state (6 atoms, 500 k-points, 500-point k-mesh for the density and further k-points of its own for the field's response): 13 s on 16 vCPUs (AMD EPYC).", "pydefect, finite-size charge corrections, 10 runs: 2 s each on 4 vCPUs, summing to 20 s.", "Its runs, timed or not, include those on the perfect crystal, and the semilocal search for the defect's structures."]}}